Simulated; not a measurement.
{"formula": "ScFe2In", "space_group": "Pmma", "property": "magnetic moments under pressure", "method": {"name": "r²SCAN, from cells of slightly less and more volume with the shape and atoms relaxed, at 0 K", "program": "dft", "known_error": "In our tests of r²SCAN on three strongly magnetic metals, the net moment's fall with pressure was within 12% of the measured one in two of them, but three times too small in YFe₂, and in 29 crystals whose d ln m/d ln V was 1 or more, another meta-GGA found no magnetic order in half, and typically differed by a factor of two in the rest."}, "notes": ["The remaining notes are on the crystal's structure and ground state.", "r²SCAN puts the magnetic metals Cr, Fe and Co too low in energy beside many of their compounds, so one that has been made can seem unstable, most of all where that element is among its competing phases.", "r²SCAN can give a metal moments that are too large, or that the real one lacks, and can choose the wrong order."], "caution": "The crystal's structure or ground state is in some doubt; see the notes after the results.", "structure": {"cell": {"a": 4.905, "b": 4.01, "c": 6.969}, "sites": [["Sc", "2e", 0.25, 0, 0.2886], ["Fe", "2b", 0, 0.5, 0], ["Fe", "2e", 0.25, 0, 0.9101], ["In", "2f", 0.25, 0.5, 0.6398]], "relaxed_in": "r²SCAN", "starting_structure": "a calculated one from the Alexandria database"}, "values": {"log_moment_slope_with_log_volume": 0.75, "hydrostatic_bulk_modulus_GPa": 94.6}, "ground_state": {"method": "r²SCAN", "program": "dft", "energy_above_hull_meV_per_atom": 78, "magnetic_order": "antiferromagnetic", "kind_of_order_is_decided_in_this_method": false}, "notes_on_the_results": {"notes": ["With 2% less and more volume (steps of 0.02 in ln V), and the shape and atoms relaxed, in the same magnetic order, the pressure changes by +1.99 and −1.80 GPa, which is a bulk modulus of 94.6 GPa. Each 1% of volume changes a by 0.33%, b by 0.25% and c by 0.41%.", "The integral of the spin density's size, which is 1.50 μB per atom, changes by −1.51% when squeezed and by +1.48% when stretched, so d ln m/d ln V is 0.75.", "The remaining notes are on the crystal's structure and ground state.", "The magnetic order is undecided, since the lowest states are too close to rank with confidence."]}, "run_times": {"this_property": ["r²SCAN relaxation in a fixed cell, 6 runs (16 atoms, 324 k-points, spin-polarised): from 24 s (1 step) to 52 s (4 steps) on 16 vCPUs (AMD EPYC), summing to 3.9 min."]}}